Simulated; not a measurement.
{"formula": "Ca3EuBr8", "space_group": "R-3m", "property": "magnetocrystalline anisotropy and orbital moments", "method": {"name": "r²SCAN with spin–orbit coupling, in the projected form, by second variation, and then self-consistently", "program": "dft", "known_error": "On insulators of Gd and Eu in our tests, the results that passed our checks missed the measured anisotropy by up to 0.4 meV for each such atom. r²SCAN has no unique form for spins that can tilt. On 60 random magnets with small cells, in the DFT code but with older PAW data and coarser k-meshes, the spin–orbit part in its multicollinear form, which we trust less, differed from the projected form's by a median of 21%, and had the other sign for 6."}, "notes": ["These values belong to the calculated collinear order, which may well not be the real one, and another order would have others.", "A half-filled f shell has next to no orbital moment, so its own anisotropy is small. In our tests on gadolinium and on compounds of it and of europium, the results that passed our checks missed the measured anisotropy by up to 0.4 meV for each such atom in insulators, in r²SCAN, and by up to 1.8 in metals, in PBEsol. Semilocal functionals put europium's filled f levels too high, so where they come near the Fermi level the miss can be larger. In our tests on its compounds they mostly came so near that no result passed them.", "The anisotropy is for 0 K, and includes the dipolar energy. We haven't tested the orbital moments against measurements.", "The remaining notes are on the crystal's structure and ground state.", "r²SCAN can make the volume of a compound of divalent Eu 5% too small.", "r²SCAN puts europium's filled 4f states too high, so the real gap may be much wider than r²SCAN's.", "r²SCAN+rVV10 can choose the wrong magnetic order, or give one to a crystal that really has none."], "caution": "Some of these results are doubtful; see the notes after them.", "values": {"anisotropy_constant_MJ_per_m3": -0.049, "anisotropy_energy_meV_per_magnetic_atom": -0.12, "easy_plane_at_right_angles_to": "c", "direction_is_clear_of_the_known_error": false, "spin_magnetisation_T": 0.21, "orbital_moments_μB": {"spins along c": {"Eu": -0.008}, "spins along a": {"Eu": -0.008}}}, "structure": {"cell": {"a": 4.275, "c": 74.897}, "sites": [["Ca", "3a", 0, 0, 0], ["Ca", "6c", 0, 0, 0.0826], ["Eu", "3b", 0, 0, 0.5], ["Br", "6c", 0, 0, 0.1891], ["Br", "6c", 0, 0, 0.2712], ["Br", "6c", 0, 0, 0.3538], ["Br", "6c", 0, 0, 0.4364]], "relaxed_in": "r²SCAN+rVV10", "starting_structure": "a calculated one, made by putting other elements into a structure from the Materials Project or the Crystallography Open Database and relaxing it with the learned potential PET-OMat"}, "ground_state": {"method": "r²SCAN+rVV10", "program": "dft", "energy_above_hull_meV_per_atom": 21, "magnetic_order": "ferromagnetic", "kind_of_order_is_decided_in_this_method": false}, "notes_on_the_results": {"notes": ["Spin–orbit coupling is added to the collinear state by second variation, and then self-consistently. In r²SCAN the spin moments within atomic spheres are Eu 6.88 μB. Without spin–orbit coupling, and on a rough k-mesh, the gap is about 1.1 eV. With the coupling, the narrowest in the self-consistent runs is 0.80 eV.", "The spins come out lying in the plane at right angles to c. Along c they cost 0.120 meV per magnetic atom more, so K = −0.049 MJ/m³. K is less than semilocal functionals can miss by for half-filled f shells, so which direction is easier isn't settled.", "In meV per magnetic atom, the energy along a less that along c is made of +0.117 from spin–orbit coupling in second variation, +0.003 from making it self-consistent and −0.240 from the dipolar fields between the atoms (without a sample's shape). Half the change in each element's spin–orbit energy is Ca +0.000, Eu +0.116, Br +0.007. That splits what two elements cause together equally between them, and would add up to the first part if second order were exact.", "Orbital moments are means over a site's atoms, projected on orthogonalised (Löwdin) atomic orbitals, in second variation, and positive where parallel to the atom's spin.", "The anisotropy field 2|K|/M would be 0.59 T, but no field, magnetic hardness or energy product is given as a value, since K's sign isn't settled.", "The dipolar part is summed over the spin density of the run without spin–orbit coupling. It leaves out each atom's field on itself, taking an atom to be all the points that lie nearest to it.", "In its projected form, r²SCAN sees the spin density only along the direction that is being tested, so a tilt of the spins away from that direction has no exchange field.", "The finest k-mesh has 392 points, with a smearing of 0.05 eV. The directions are compared by their free energies at that smearing. The PAW data and the cutoff, of 363 eV, are the defaults of the DFT code.", "The remaining notes are on the crystal's structure and ground state.", "The magnetic order is undecided, since the lowest states are too close to rank with confidence."]}, "run_times": {"this_property": ["r²SCAN single point (12 atoms, 49 k-points, spin-polarised): 12 s on 8 vCPUs (Intel Xeon).", "NumPy and SciPy, dipolar sum over the spin density: 10 s on 8 vCPUs (Intel Xeon).", "r²SCAN single point with force-theorem magnetic anisotropy, continued from the converged state, 2 runs (12 atoms, 49 k-points, spin-polarised): 33 s and 93 s (392-point k-mesh for the non-self-consistent bands) on 8 vCPUs (Intel Xeon).", "r²SCAN+SOC single point, 2 runs (12 atoms, 392 k-points, non-collinear): 2.2 to 5.0 min each on 8 vCPUs (Intel Xeon).", "Together these used 77 vCPU-minutes."]}}